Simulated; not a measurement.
{"formula": "C5H6N2O2S", "space_group": "P-1", "property": "refractive index and optical absorption", "method": {"name": "r²SCAN+rVV10 by independent particles, moved to HSE06's gap, without excitons, local fields, phonons or spin–orbit coupling", "program": "dft", "known_error": "In our tests on three crystals of molecules or rare-gas atoms the refractive index was 6 to 9% too high, partly because their relaxed cells are denser than the measured ones."}, "notes": ["Local fields, which are strong in a molecule or a molecular ion, would lower the index most along its bonds, and can halve the birefringence, though they hardly changed a carbonate's.", "The onsets rest on HSE06's gap, which is too narrow in such crystals, and leave out excitons, which lower a real edge and so take back much of that error, or reverse it. In our two tests, that gap lay 0.3 and 0.4 eV above the measured edge of absorption.", "Coordinates of k are in the reciprocal axes of the conventional cell.", "The remaining notes are on the crystal's structure and ground state.", "In a crystal of molecules, the gap in r²SCAN+rVV10 was typically 35 to 45% narrower than by G₀W₀ in our tests."], "structure": {"cell": {"a": 4.88, "b": 5.576, "c": 12.061, "alpha": 100.46, "beta": 98.18, "gamma": 94.62}, "sites": [["C", "2i", 0.0211, 0.272, 0.1245], ["C", "2i", 0.0409, 0.6563, 0.7575], ["C", "2i", 0.323, 0.6925, 0.6077], ["C", "2i", 0.3989, 0.016, 0.7674], ["C", "2i", 0.4297, 0.1336, 0.3965], ["H", "2i", 0.1098, 0.0974, 0.1127], ["H", "2i", 0.1675, 0.417, 0.1103], ["H", "2i", 0.1687, 0.7542, 0.9384], ["H", "2i", 0.1564, 0.6998, 0.5377], ["H", "2i", 0.276, 0.789, 0.2888], ["H", "2i", 0.3698, 0.5031, 0.6018], ["O", "2i", 0.0785, 0.5267, 0.3097], ["O", "2i", 0.2768, 0.1454, 0.4677], ["N", "2i", 0.2442, 0.7923, 0.7183], ["N", "2i", 0.4077, 0.9492, 0.3015], ["S", "2i", 0.3703, 0.2132, 0.8835]], "relaxed_in": "r²SCAN+rVV10", "starting_structure": "a measured one from the Crystallography Open Database"}, "values": {"refractive_index_at_long_wavelengths": 1.79, "electronic_permittivity": 3.22, "refractive_index_at_589_nm": 1.85, "refractive_index_at_589_nm_by_polarisation": {"at 49° from b": 1.56, "at 39° from a": 1.86, "at 43° from c": 2.08}, "birefringence_at_long_wavelengths": 0.458, "birefringence_at_589_nm": 0.529, "abbe_number": 20, "onset_of_direct_absorption_at_1_per_μm_eV": 3.87, "onset_above_band_gap_eV": 0.28, "onset_of_direct_absorption_at_10_per_μm_eV": 4.41, "direct_absorption_at_589_nm_per_μm": 0, "efficiency_of_an_ideal_solar_cell_0.5_μm_thick_by_direct_absorption_percent": 0.2}, "ground_state": {"method": "r²SCAN+rVV10", "program": "dft", "energy_above_hull_meV_per_atom": 174, "magnetic_order": "none"}, "notes_on_the_results": {"notes": ["Every transition is moved up by 0.94 eV, which makes the least direct gap 3.75 eV, as in HSE06. The band gap in HSE06 is 3.60 eV, and without phonons nothing is absorbed between the two.", "The transition across r²SCAN+rVV10's least direct gap, at a point near k = (0.5, −0.5, 0.11), is weak: its Kane energy 2|p|²/m is 0.04 eV, as a mean over polarisations. That is summed over the 2 transitions within about 0.03 eV of the lowest. The first transition at that point whose mean Kane energy is 1 eV or more lies 0.90 eV higher.", "Some polarisation reaches 1 per μm at 3.83 eV, and at 3.96 eV all of them do, a spread of 0.13 eV. The first polarisation lies at 28° from c and the last along a, 85° apart.", "Up to 11 eV, the mean ε₂, smoothed by 0.1 eV, has peaks of 5.0 at 4.8 eV, 2.1 at 5.5 eV, 1.7 at 7.4 eV and 2.8 at 9.9 eV."]}, "run_times": {"this_property": ["HSE06 single point with band energies (32 atoms, 32 k-points, bands at 6 k-points): 36 s on 16 vCPUs (Intel Xeon).", "r²SCAN+rVV10 single point with independent-particle optics (32 atoms, 60 k-points, 30-point k-mesh for the optics, 132 bands, k·p interpolation between the k-points): 20 s on 16 vCPUs (Intel Xeon).", "r²SCAN+rVV10 single point with independent-particle optics (32 atoms, 60 k-points, 1 k-point for the optics, 46 empty bands): 24 s on 16 vCPUs (Intel Xeon).", "Together these used 21 vCPU-minutes."]}}